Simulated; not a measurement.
{"formula": "MnAlTe4", "space_group": "P2/m", "property": "band gap", "method": {"name": "HSE06, without phonons or spin–orbit coupling", "program": "dft", "known_error": "In our tests HSE06 left no gap in two magnets that are measured to have one of about 1 eV or more."}, "notes": ["The calculation keeps the crystal's symmetry, so it could miss a gap that needs orbitals or charges to order, or atoms to pair.", "The remaining notes are on the crystal's structure and ground state.", "r²SCAN+rVV10 can give a metal moments that are too large, or that the real one lacks, and can choose the wrong order."], "values": {"band_gap_eV": 0.0}, "structure": {"cell": {"a": 6.638, "b": 3.8, "c": 6.837, "beta": 108.16}, "sites": [["Mn", "1a", 0, 0, 0], ["Al", "1f", 0, 0.5, 0.5], ["Te", "2m", 0.2507, 0, 0.7554], ["Te", "2n", 0.2452, 0.5, 0.238]], "relaxed_in": "r²SCAN+rVV10", "starting_structure": "a calculated one from the Alexandria database"}, "ground_state": {"method": "r²SCAN+rVV10", "program": "dft", "energy_above_hull_meV_per_atom": 82, "band_gap_eV": 0.0, "band_gap_with_spin_orbit_eV": 0.0, "magnetic_order": "antiferromagnetic"}, "run_times": {"this_property": ["HSE06 single point with band energies (12 atoms, 48 k-points, bands at 9 k-points, spin-polarised): 63 s on 16 vCPUs (AMD EPYC).", "HSE06 single point with band energies (12 atoms, 48 k-points, bands at 9 k-points, spin-polarised): 55 s on 32 vCPUs (AMD EPYC).", "PBEsol+U single point, 2 runs (12 atoms, 8 k-points, spin-polarised): 7 s each on 4 vCPUs (AMD EPYC).", "PBEsol+U search for the lowest filling of the orbitals (12 atoms, 8 k-points, spin-polarised, light settings): 13 s on 4 vCPUs (AMD EPYC).", "Together these used 48 vCPU-minutes."]}}